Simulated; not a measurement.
{"formula": "Ag4Sb3S8", "space_group": "R-3m", "property": "Bader charges", "method": {"name": "r²SCAN, with Bader's analysis of the density", "program": "our DFT code", "known_error": "In our tests on over 100 crystals, our DFT code's and VASP's mean charges of an element differed by 0.01 e in the median, and by about 0.3 e at most, in perchlorates, where our DFT code's match a calculation with all the electrons."}, "notes": ["Sites are numbered by element in the order of the structure's list, and are given only where an element's atoms differ by 0.05 e or more.", "A Bader charge is not an oxidation state: in a salt it's usually smaller, and in an alloy it also counts how the atoms share the space.", "Our own script averages the atoms' charges, and gives any maximum of the density on a bond between two like atoms of a non-metal or metalloid to those atoms.", "Electrons between the atoms, as in an electride, count as an atom's unless the density has a maximum there.", "The values leave out spin–orbit coupling."], "values": {"mean_charges_e": {"Ag": 0.5, "Sb": 1.4, "S": -0.77}, "charges_of_unlike_sites_e": {"Ag1": 0.55, "Ag2": 0.46, "Ag3": 0.48}, "mean_basin_volumes_Å3": {"Ag": 20.0, "Sb": 18.3, "S": 25.4}}, "structure": {"cell": {"a": 7.645, "c": 20.037}, "sites": [["Ag", "3a", 0, 0, 0], ["Ag", "3b", 0, 0, 0.5], ["Ag", "6c", 0, 0, 0.363], ["Sb", "9d", 0.5, 0, 0.5], ["S", "6c", 0, 0, 0.2428], ["S", "18h", 0.1587, 0.8413, 0.0874]], "relaxed_in": "r²SCAN", "starting_structure": "a calculated one from the Alexandria database"}, "ground_state": {"method": "r²SCAN", "program": "our DFT code", "energy_above_hull_meV_per_atom": 106, "magnetic_order": "none"}, "run_times": {"this_property": ["Our DFT code, r²SCAN single point with Bader charges (15 atoms, 320 k-points): 15 s on 16 vCPUs (Intel Xeon)."]}}